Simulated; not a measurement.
{"formula": "Ba3ZrS5", "space_group": "I4/mcm", "property": "dielectric response", "method": {"name": "r²SCAN perturbation theory for the field, and r²SCAN+rVV10 finite displacements for the vibrations, at 0 K", "program": "dft", "known_error": "In our tests against measurements, in r²SCAN, electronic permittivities over 5, in transition metals' compounds, were typically 16% too high (12 crystals)."}, "notes": ["The indices and the reflectance, at normal incidence, hold well below the gap and above the vibrations, and the polarisability is by Clausius and Mossotti's relation. A single permittivity is a mean over directions, and the single index and the reflectance follow from the mean electronic permittivity. The principal indices are listed lowest first, and the birefringence is their spread.", "Tensors have x along a and y in the plane of a and b, and a Born tensor is that of the atom at its site's listed position, with a row for each direction of the field. An element's sites are numbered in the structure's order.", "The listed frequencies are harmonic, at Γ and transverse, with each degenerate set given once, and a negative one is imaginary. Stability away from Γ wasn't calculated.", "The remaining notes are on the crystal's structure and ground state.", "The gap in r²SCAN+rVV10 is typically 20 to 30% too narrow, by our tests."], "values": {"static_permittivity": null, "electronic_permittivity": 5.33, "ionic_permittivity": null, "refractive_index": 2.31, "principal_refractive_indices": [2.293, 2.293, 2.342], "birefringence": 0.049, "reflectance_below_the_gap": 0.157, "electronic_polarisability_Å3_per_formula_unit": 36.2, "static_permittivity_tensor": null, "electronic_permittivity_tensor": [[5.26, 0, 0], [0, 5.26, 0], [0, 0, 5.48]], "born_charges_e": [{"site": "Ba1", "mean": 2.68, "tensor": [[2.73, 0, 0], [0, 2.73, 0], [0, 0, 2.59]]}, {"site": "Ba2", "mean": 2.76, "tensor": [[2.73, 0.01, 0], [0.01, 2.73, 0], [0, 0, 2.82]]}, {"site": "Zr", "mean": 3.13, "tensor": [[2.84, 0, 0], [0, 2.84, 0], [0, 0, 3.71]]}, {"site": "S1", "mean": -2.82, "tensor": [[-2.89, 0.4, 0], [-0.4, -2.89, 0], [0, 0, -2.68]]}, {"site": "S2", "mean": -2.13, "tensor": [[-2.04, -0.53, -0.54], [-0.53, -2.04, -0.54], [-0.72, -0.72, -2.31]]}], "infrared_active_frequencies_cm-1": [-31, 71, 78, 86, 105, 112, 123, 151, 173, 183, 212, 413, 417], "permittivity_that_each_adds": null, "other_optical_frequencies_cm-1": [33, 55, 66, 68, 76, 90, 92, 92, 97, 105, 110, 112, 122, 131, 142, 156, 168, 174, 189, 194, 412, 412, 414, 416], "highest_polar_longitudinal_frequency_cm-1": 449}, "structure": {"cell": {"a": 8.423, "c": 14.475}, "sites": [["Ba", "4a", 0, 0, 0.25], ["Ba", "8h", 0.1601, 0.6601, 0], ["Zr", "4b", 0, 0.5, 0.25], ["S", "4c", 0, 0, 0], ["S", "16l", 0.1567, 0.6567, 0.3514]], "relaxed_in": "r²SCAN+rVV10", "starting_structure": "a calculated one from the Alexandria database"}, "ground_state": {"method": "r²SCAN+rVV10", "program": "dft", "energy_above_hull_meV_per_atom": 63, "magnetic_order": "none"}, "notes_on_the_results": {"notes": ["The static permittivity is too unsure to count as a result. A vibration at Γ is imaginary, at 31i cm⁻¹, so in r²SCAN+rVV10 the crystal would distort, unless zero-point motion or heat holds it. The ions' response holds only at a minimum. Moving the atoms along the vibration at 31i cm⁻¹ would lower the space group to I4cm. From the electrons and the real vibrations alone, the static permittivity would be 13.9 in the plane of a and b and 12.3 along c, with a mean of 13.4. That leaves out a polar vibration that came out imaginary or at zero, so a real crystal's value may be far higher for a field along that vibration's dipole.", "The lowest optical vibration's kinetic energy is 67% Ba and 30% S, and the highest one's 68% S and 32% Zr.", "By site, the lowest vibration's kinetic energy is 63% Ba1 and 28% S1.", "The structure's symmetry forbids piezoelectricity."]}, "run_times": {"this_property": ["r²SCAN+rVV10 finite-difference Γ-point phonons with their ground state (18 atoms, 32 k-points): 90 s on 16 vCPUs (Intel Xeon).", "r²SCAN DFPT permittivity and Born charges with their ground state (18 atoms, 32 k-points, further k-points of its own for the field's response): 39 s on 16 vCPUs (Intel Xeon).", "Together these used 34 vCPU-minutes."]}}